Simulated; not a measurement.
{"formula": "K3Tm2BiSe6", "space_group": "C2/m", "property": "refractive index and optical absorption", "method": {"name": "r²SCAN+rVV10 by independent particles, moved to HSE06's gap, without excitons, local fields, phonons or spin–orbit coupling", "program": "Our DFT code (and our DFT code for the ground state's spin–orbit coupling)", "known_error": "We have no test with 4f electrons held in the core, and in our tests on 54 other crystals with direct gaps over 1.2 eV, it missed the refractive index measured below the gap by 3% on average."}, "notes": ["If p, d or f levels of Bi form a band edge, spin–orbit coupling mixes them, which can brighten a weak or forbidden transition, though not one that parity forbids. The 4f electrons of Tm are held in the core, so every transition from or to them is missing, and the real crystal can absorb light below these onsets.", "The onsets share the error of HSE06's gap. In our tests on 56 compounds of Tl, Pb or Bi, HSE06 without spin–orbit coupling missed the measured gap by 0.5 eV on average, and was usually too wide.", "Coordinates of k are in the reciprocal axes of the conventional cell.", "The remaining notes are on the crystal's structure and ground state.", "Tm is calculated as trivalent, with its 4f electrons held in the core, so their moment and levels are left out. Its PAW file is pslibrary's, regenerated with an added f projector that was set by agreement with VASP.", "Tm's empty 4f level may really lie below the conduction band, and narrow the gap.", "Without spin–orbit coupling, the gap in r²SCAN+rVV10 of a compound of Pb, Bi or Po can be far wider than the real one, as it is in PbTe and Bi₂Te₃.", "With spin–orbit coupling a gap in r²SCAN+rVV10 is usually too narrow, so it needn't be nearer the real one than the gap without."], "structure": {"cell": {"a": 7.224, "b": 12.511, "c": 7.921, "beta": 107.7}, "sites": [["K", "2a", 0, 0, 0], ["K", "4g", 0, 0.3369, 0], ["Tm", "4h", 0, 0.1671, 0.5], ["Bi", "2d", 0, 0.5, 0.5], ["Se", "4i", 0.2247, 0, 0.7069], ["Se", "8j", 0.2415, 0.328, 0.7082]], "relaxed_in": "r²SCAN+rVV10", "starting_structure": "a calculated one from the Alexandria database"}, "values": {"refractive_index_at_long_wavelengths": 2.47, "electronic_permittivity": 6.09, "refractive_index_at_589_nm": 2.66, "refractive_index_at_589_nm_by_polarisation": {"perpendicular to the ab plane": 2.5, "along b": 2.74, "along a": 2.74}, "birefringence_at_long_wavelengths": 0.175, "birefringence_at_589_nm": 0.238, "abbe_number": 9.9, "onset_of_direct_absorption_at_1_per_μm_eV": 3.56, "onset_above_band_gap_eV": 0.22, "onset_of_direct_absorption_at_10_per_μm_eV": 3.66, "direct_absorption_at_589_nm_per_μm": 0, "efficiency_of_an_ideal_solar_cell_0.5_μm_thick_by_direct_absorption_percent": 0.9}, "ground_state": {"method": "r²SCAN+rVV10", "program": "Our DFT code, and our DFT code for spin–orbit coupling", "energy_above_hull_meV_per_atom": 1, "magnetic_order_without_4f_moments": "none"}, "notes_on_the_results": {"notes": ["Every transition is moved up by 0.37 eV, which makes the least direct gap 3.56 eV, as in HSE06. The band gap in HSE06 is 3.35 eV, and without phonons nothing is absorbed between the two.", "The transition across r²SCAN+rVV10's least direct gap, at a point near k = (0.16, 0, −0.15), is weak: its Kane energy 2|p|²/m is 0.43 eV, as a mean over polarisations. The first transition at that point whose mean Kane energy is 1 eV or more lies 0.38 eV higher. But absorption is strong just above that gap, so the transition across the least direct gap doesn't describe the edge.", "The polarisations' onsets lie close together: their spread, from where one reaches 1 per μm to where all do, is 0.04 eV.", "Up to 11 eV, the mean ε₂, smoothed by 0.1 eV, has peaks of 15 at 4.3 eV, 6.1 at 6.7 eV and 5.5 at 7.8 eV.", "The mean indices, the absorption, its onsets and the efficiency are from n and k averaged over the three principal polarisations, whose permittivities are the eigenvalues of the complex tensor. The electronic permittivity is the mean of those eigenvalues in the static limit, and so needn't be the mean index squared.", "Spin–orbit coupling, which is left out, narrows the least direct gap by an estimated 0.81 eV, and may move the onsets by as much. A solar cell's efficiency could be far from this one. That estimate is from r²SCAN's gaps with and without the coupling, in our DFT code.", "The remaining notes are on the crystal's structure and ground state.", "The earlier builds can't add it with PAW files that hold 4f electrons in the core. The two runs' gaps are 2.30 eV with the coupling and 2.90 eV without it, and the gap that is given adds that change to the ground state's own."]}, "run_times": {"this_property": ["Our DFT code, HSE06 single point with band energies (12 atoms, 30 k-points, bands at 7 k-points): 4.5 min on 16 vCPUs (Intel Xeon).", "Our DFT code, r²SCAN+rVV10 single point with independent-particle optics (12 atoms, 60 k-points, 30-point k-mesh for the optics, 151 bands, k·p interpolation between the k-points): 1.9 min on 4 vCPUs (Intel Xeon).", "Our DFT code, r²SCAN+rVV10 single point with independent-particle optics (12 atoms, 60 k-points, 1 k-point for the optics, 36 empty bands): 57 s on 4 vCPUs (Intel Xeon).", "Together these used 83 vCPU-minutes."]}}